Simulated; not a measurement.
{"formula": "Sr3As4", "space_group": "Fdd2", "property": "effective masses", "method": {"name": "r²SCAN+rVV10 without spin–orbit coupling or phonons, as the bare bands' conductivity masses, averaged over each edge's carriers at 300 K", "program": "The DFT code and BoltzTraP2 26.3.1", "known_error": "In our tests against HSE06 with spin–orbit coupling, r²SCAN's mean masses were 8% off for the electrons of 12 semiconductors and 13% off for the holes of nine, which were mostly too light."}, "notes": ["A carrier's mass is the harmonic mean over directions.", "The distance to the next band is the least at one k-point, among the states within 0.1 eV of the edge.", "Coordinates of k are in the reciprocal axes of the conventional cell."], "caution": "The crystal's structure or ground state is in some doubt; see the notes after the results.", "values": {"electron_mass_mₑ": 0.49, "electron_masses_by_direction_mₑ": {"along c": 0.44, "along a": 0.51, "along b": 0.52}, "electron_density_of_states_mass_mₑ": 0.53, "effective_density_of_conduction_states_at_300_K_per_cm3": 9.8e+18, "conduction_bottom_at": "Γ", "distance_to_the_next_conduction_band_eV": 0.0, "hole_mass_mₑ": 1.5, "hole_masses_by_direction_mₑ": {"along a": 1.2, "along c": 1.3, "along b": 2.8}, "hole_density_of_states_mass_mₑ": 2.5, "effective_density_of_valence_states_at_300_K_per_cm3": 1e+20, "valence_top_at": "near k = (0, 0, 0.44)", "distance_to_the_next_valence_band_eV": 0.11}, "structure": {"cell": {"a": 14.843, "b": 17.858, "c": 5.976}, "sites": [["Sr", "8a", 0, 0, 0], ["Sr", "16b", 0.002, 0.1672, 0.4744], ["As", "16b", 0.0859, 0.3298, 0.4813], ["As", "16b", 0.0858, 0.4978, 0.0012]], "relaxed_in": "r²SCAN+rVV10", "starting_structure": "a measured one from the Crystallography Open Database"}, "ground_state": {"method": "r²SCAN+rVV10", "program": "dft", "energy_above_hull_meV_per_atom": 0, "magnetic_order": "none"}, "notes_on_the_results": {"notes": ["The remaining notes are on the crystal's structure and ground state.", "At its size, the gap in r²SCAN+rVV10 is typically 20 to 40% too narrow, by our tests, and can be under half the real one."]}, "run_times": {"this_property": ["r²SCAN+rVV10 single point with band energies, 6 runs (14 atoms, 81 k-points): from 45 s (bands at 203 k-points) to 1.9 min (bands at 320 k-points) on 16 vCPUs, summing to 8.3 min.", "BoltzTraP2, band interpolation and Boltzmann transport (14 atoms, 6 bands, 660 irreducible k-points): 15 s on 4 vCPUs (Intel Xeon).", "Together these used 2.2 vCPU-hours."]}}